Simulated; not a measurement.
{"formula": "Mg2Ni2H5", "space_group": "P4/mmm", "property": "optical response and colour of a metal", "method": {"name": "r²SCAN", "program": "dft", "known_error": "In our tests on 21 metals, its reflectance near 633 nm missed the measured one by 4 percentage points in the median, but by 19 to 28 in copper, TiN and AuAl₂, and in an earlier test by 38 in VN."}, "notes": ["The spectrum is that of independent particles, without local fields or spin–orbit coupling. The free electrons' damping isn't calculated, but taken as 0.1 eV. The transitions between bands are smeared by 0.1 eV, and their lifetimes, which would smooth peaks and dips, are left out.", "A reflectance is a flat surface's at normal incidence, and the colour is that of its mirror reflection in daylight. They and ε are means over polarisations. The film is free-standing and has that mean ε, and the sunlight is AM1.5G. The sphere is far smaller than the wavelength, and a value for a range is a mean over photon energy.", "The lowest plasmon is taken as the first energy at which ε₁ rises through zero with an ε₂ under 2, or under 5 if that zero is sharp. The strongest peak of energy loss can lie far higher. Over 8 eV ε₁ often grazes zero, so the plasmon can be many eV wide, and another zero could have counted. Its energy hasn't been tested against measurement."], "values": {"unscreened_plasma_energy_of_free_electrons_eV": 4.79, "least_unscreened_plasma_energy_over_polarisations_eV": 3.17, "polarisation_of_plasmon_and_onset": "across c", "lowest_plasmon_eV": 17.31, "interband_onset_eV": 0.47, "reflectance_percent": {"450 nm": 40, "550 nm": 50, "633 nm": 45, "650 nm": 46}, "permittivity_at_633_nm": {"ε1": -0.32, "ε2": 13}, "interband_ε2": {"0.5 eV": 6.8, "0.75 eV": 7.2, "1 eV": 11, "1.25 eV": 9.1, "1.5 eV": 12, "2 eV": 13, "3 eV": 7.1, "5 eV": 4.3}, "plasmonic_quality_−ε1/ε2_at_633_nm": 0.02, "colour_CIELAB": {"L*": 75, "a*": -7, "b*": 8, "C*": 10}, "sunlight_absorbed_by_an_opaque_piece_percent": 47, "daylight_through_a_10_nm_film_percent": 36, "width_of_hyperbolic_range_eV": 0.09, "absorption_of_a_small_sphere_in_water_um2_per_um3": {"400 to 700 nm": 27, "700 to 1350 nm": 11}, "mean_interband_ε2_from_800_to_2500_nm": 9.0}, "structure": {"cell": {"a": 3.217, "c": 6.831}, "sites": [["Mg", "1a", 0, 0, 0], ["Mg", "1b", 0, 0, 0.5], ["Ni", "2h", 0.5, 0.5, 0.2396], ["H", "1c", 0.5, 0.5, 0], ["H", "4i", 0, 0.5, 0.2844]], "relaxed_in": "r²SCAN", "starting_structure": "a calculated one from the Alexandria database"}, "ground_state": {"method": "r²SCAN", "program": "dft", "energy_above_hull_meV_per_atom": 38, "magnetic_order": "none"}, "notes_on_the_results": {"notes": ["The free electrons' plasma energy is 4.79 eV (5.4 across c and 3.2 along c). The plasmon is given for light polarised across c, where the crystal conducts best. That polarisation's ε₁ first rises through zero at 1.54 eV, but with an ε₂ of 6.7 that is too damped to count as a plasmon. The lowest zero that is sharp, or has little loss, is the plasmon at 17.31 eV.", "Up to 8 eV, the mean ε₂ of the transitions between bands has local peaks of 15 at 1.8 eV and 5.3 at 4.6 eV. For light polarised across c, the ε₂ of the transitions between bands first reaches 1 at 0.47 eV. A clear window, in which it stays under 1 just above the plasmon, is looked for only where the plasmon lies under 5 eV.", "At 633 nm, by axis, ε is 1.4 + 9.6i across c and −3.7 + 20i along c. Depending on the polarisation, it reflects 39% across c and 58% along c, a contrast of 19 points.", "Between 0.5 and 5 eV, a small sphere of it in water absorbs with its most prominent peak at 3.44 eV, where its cross-section for each volume is 53 μm² per μm³ and ε is −0.48 + 5.0i for the polarisation that absorbs most. The sphere's plasmon needs ε₁ near −3.5 and a small ε₂.", "From 0.80 eV to 0.89 eV the crystal is hyperbolic: ε₁ is negative for one polarisation and positive for another, and in both larger in size than ε₂. The loss matters least at 0.84 eV, where ε is −28 + 15i across c and 13 + 11i along c. Its lower end is set by the positive ε₁, and just beyond it ε is 9.2 + 9.4i along c. Its upper end is set by the positive ε₁, and just beyond it ε is 15 + 15i along c."]}, "run_times": {"this_property": ["r²SCAN single point with independent-particle optics (9 atoms, 800 k-points, 400-point k-mesh for the optics, 69 bands, k·p interpolation between the k-points): 48 s on 4 vCPUs (Intel Xeon)."]}}